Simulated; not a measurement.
{"formula": "Ba2Ir3PtSn4", "space_group": "P-4m2", "property": "optical response and colour of a metal", "method": {"name": "r²SCAN", "program": "dft", "known_error": "In our tests on 21 metals, its reflectance near 633 nm missed the measured one by 4 percentage points in the median, but by 19 to 28 in copper, TiN and AuAl₂, and in an earlier test by 38 in VN."}, "notes": ["The spectrum is that of independent particles, without local fields or spin–orbit coupling. The free electrons' damping isn't calculated, but taken as 0.1 eV. The transitions between bands are smeared by 0.1 eV, and their lifetimes, which would smooth peaks and dips, are left out.", "A reflectance is a flat surface's at normal incidence, and the colour is that of its mirror reflection in daylight. They and ε are means over polarisations. The film is free-standing and has that mean ε, and the sunlight is AM1.5G. The sphere is far smaller than the wavelength, and a value for a range is a mean over photon energy.", "The lowest plasmon is taken as the first energy at which ε₁ rises through zero with an ε₂ under 2, or under 5 if that zero is sharp. The strongest peak of energy loss can lie far higher. Over 8 eV ε₁ often grazes zero, so the plasmon can be many eV wide, and another zero could have counted. Its energy hasn't been tested against measurement."], "structure": {"cell": {"a": 4.697, "c": 10.707}, "sites": [["Ba", "2g", 0, 0.5, 0.2451], ["Ir", "1a", 0, 0, 0], ["Ir", "2g", 0, 0.5, 0.6257], ["Pt", "1b", 0.5, 0.5, 0], ["Sn", "1c", 0.5, 0.5, 0.5], ["Sn", "1d", 0, 0, 0.5], ["Sn", "2g", 0, 0.5, 0.8769]], "relaxed_in": "r²SCAN", "starting_structure": "a calculated one from the Alexandria database"}, "values": {"unscreened_plasma_energy_of_free_electrons_eV": 3.69, "least_unscreened_plasma_energy_over_polarisations_eV": 1.77, "polarisation_of_plasmon_and_onset": "across c", "lowest_plasmon_eV": 11.84, "interband_onset_eV": null, "reflectance_percent": {"450 nm": 43, "550 nm": 54, "633 nm": 55, "650 nm": 55}, "permittivity_at_633_nm": {"ε1": -3.9, "ε2": 15}, "interband_ε2": {"0.5 eV": 68, "0.75 eV": 49, "1 eV": 37, "1.25 eV": 23, "1.5 eV": 17, "2 eV": 15, "3 eV": 8.1, "5 eV": 6.4}, "plasmonic_quality_−ε1/ε2_at_633_nm": 0.26, "colour_CIELAB": {"L*": 78, "a*": -1, "b*": 10, "C*": 10}, "sunlight_absorbed_by_an_opaque_piece_percent": 40, "daylight_through_a_10_nm_film_percent": 35, "width_of_hyperbolic_range_eV": 0.0, "absorption_of_a_small_sphere_in_water_um2_per_um3": {"400 to 700 nm": 26, "700 to 1350 nm": 6.7}, "mean_interband_ε2_from_800_to_2500_nm": 36}, "ground_state": {"method": "r²SCAN", "program": "dft", "energy_above_hull_meV_per_atom": 51, "magnetic_order": "none"}, "notes_on_the_results": {"notes": ["The free electrons' plasma energy is 3.69 eV (4.3 across c and 1.8 along c). The plasmon is given for light polarised across c, where the crystal conducts best. That polarisation's ε₁ first rises through zero at 3.75 eV, but with an ε₂ of 5.9 that is too damped to count as a plasmon. The lowest zero that is sharp, or has little loss, is the plasmon at 11.84 eV.", "Up to 8 eV, the mean ε₂ of the transitions between bands has a local peak of 7.5 at 5.7 eV. For light polarised across c, the ε₂ of the transitions between bands is already over 1 at 0.3 eV, the lowest energy that is looked at, so no onset is given. A clear window, in which it stays under 1 just above the plasmon, is looked for only where the plasmon lies under 5 eV.", "Between 0.5 and 5 eV, a small sphere of it in water absorbs with its most prominent peak at 3.44 eV, where its cross-section for each volume is 48 μm² per μm³ and ε is −1.2 + 6.9i for the polarisation that absorbs most. The sphere's plasmon needs ε₁ near −3.5 and a small ε₂.", "From 6.49 eV to 7.56 eV, ε₁ is negative for one polarisation and positive for another, and that is the widest of several such stretches. But to count as hyperbolic it has to be larger in size than ε₂ in both, and no such range is 0.05 eV wide. Within that stretch it comes nearest at 7.32 eV, where ε is −0.64 + 5.8i across c and 0.46 + 5.5i along c."]}, "run_times": {"this_property": ["r²SCAN single point with independent-particle optics (10 atoms, 256 k-points, 128-point k-mesh for the optics, 175 bands, k·p interpolation between the k-points): 2.5 min on 4 vCPUs (AMD EPYC)."]}}